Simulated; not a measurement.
{"formula": "AgPd2F11", "space_group": "Ibam", "property": "band gap under pressure", "method": {"name": "r²SCAN+rVV10, from cells of slightly less and more volume with the shape and atoms relaxed, at 0 K", "program": "dft", "known_error": "In our tests of r²SCAN on nine mostly stiff crystals without moments, the gap's dE/d ln V was on average 1.0 eV from the measured one and its dE/dP 7 meV per GPa, though a soft crystal's error per GPa can be many times that."}, "notes": ["Its molecules, chains or layers are only weakly bound to one another, so the modulus, and any slope per GPa, is rough."], "caution": "Some of these results are doubtful; see the notes after them.", "values": {"gap_slope_with_pressure_meV_per_GPa": -1.9, "gap_slope_with_log_volume_eV": 0.03, "least_direct_gap_slope_with_log_volume_eV": 0.29, "hydrostatic_bulk_modulus_GPa": 18.3}, "structure": {"cell": {"a": 7.914, "b": 10.209, "c": 10.497}, "sites": [["Ag", "4a", 0, 0, 0.25], ["Pd", "8j", 0.2226, 0.4102, 0], ["F", "4d", 0.5, 0, 0], ["F", "8j", 0.0683, 0.8312, 0], ["F", "16k", 0.1475, 0.3036, 0.131], ["F", "16k", 0.1943, 0.0316, 0.1289]], "relaxed_in": "r²SCAN+rVV10", "starting_structure": "a calculated one from the Alexandria database"}, "ground_state": {"method": "r²SCAN+rVV10", "program": "dft", "energy_above_hull_meV_per_atom": 71, "band_gap_eV": 0.24, "magnetic_order": "none"}, "notes_on_the_results": {"notes": ["With 1% less and more volume (steps of 0.01 in ln V), and the shape and atoms relaxed, the pressure changes by +0.19 and −0.17 GPa, which is a bulk modulus of 18.3 GPa. Each 1% of volume changes a by −0.09%, b by 0.74% and c by 0.35%.", "The r²SCAN+rVV10 gap changes by 0 meV when squeezed and by 0 meV when stretched, so dE/d ln V is 0.03 eV and dE/dP is −1.9 meV per GPa.", "The least direct gap changes by −3 meV when squeezed and by +2 meV when stretched, so its dE/d ln V is 0.29 eV and its dE/dP is −15.7 meV per GPa.", "In this method a strain lowers the structure's energy, so it is mechanically unstable, and these results are for it with its symmetry kept.", "A slope of under 1 eV in the volume is within the method's error, so even its sign is unsure.", "The remaining notes are on the crystal's structure and ground state.", "In r²SCAN+rVV10, a gap as narrow as this crystal's is often half the real one, or less."]}, "run_times": {"this_property": ["r²SCAN+rVV10 relaxation in a fixed cell, 8 runs (28 atoms, 96 k-points): from 13 s (1 step) to 39 s (5 steps) on 16 vCPUs (AMD EPYC), summing to 2.8 min.", "r²SCAN+rVV10 single point with band energies, 3 runs (28 atoms, 72 k-points): from 17 s (bands at 71 k-points) to 22 s (bands at 76 k-points) on 16 vCPUs (AMD EPYC), summing to 57 s.", "Together these used 60 vCPU-minutes."]}}